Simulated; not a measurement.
{"material": "amorphous SiO₂/largely crystalline HfO₂ with an oxide layer of 75% Mg and 25% Ga", "family": "dipole layers between amorphous silica and largely crystalline hafnia", "design": {"dopant": "Ga", "codopant": "Mg", "share": 75}, "added_cations_1e14_per_cm2": {"Ga": 1.81, "Mg": 5.44}, "method": "Learned potentials made this structure. NEP89 quenched the two films, and PET-MAD relaxed them, and then, with every mass set to 25 u, melted the middle of the stack at 5000 K, held it at 3200 K for 4.5 ps, cooled it to 1400 K in 9 ps and then to 100 K, and relaxed it. r²SCAN at 500 eV (PAW, Γ point, dipole correction) then relaxed it for up to 12 steps, towards 0.12 eV/Å. Atoms tagged 0 stayed where the potentials put them, and those tagged 2 moved as one body. The undoped stacks' and crystalline oxides' values were calculated beforehand in the DFT code, with the same PAW files. A threshold shift is the vacuum step of a blank, which is the same stack with a layer of HfO₂, less this stack's.", "check_against_measurements": "This method missed its check: for six elements, differences between mean shifts were 0.32 V off, where 0.25 was allowed and predicting no change gives 0.44. That supports a large change's direction, and not its size. The other quantities are unchecked. No measured shift was compared for Ga.", "limits": "There is no silicon channel, gate metal or fixed charge, and the layer was put at the interface by hand. The potentials have no explicit long-range electrostatics. PET-MAD's energies favour large dipoles more than r²SCAN's do, so it probably exaggerates differences between layers. The slab's free faces can set its gap. The melt's height is fixed by an assumed volume for each oxide, which the added thickness mostly repeats.", "note": "This is one small glass. Its step scatters from glass to glass by 0.6 to 1.2 V, depending on the layer, so only the mean of many is a prediction. A state's shares are as the DFT code divides it among the atoms, and another division would give other shares.", "zero_of_the_shifts": "The blank only adds HfO₂ to HfO₂, which should shift nothing, yet its vacuum step lies 0.26 ± 0.05 V from that of the stack with no layer, for an unknown cause. So the zero of these shifts is unsure by about that much, and those from the blank were mostly more negative than the measured ones. This layer's mean shift is negative from the blank and positive from the stack with no layer, so the calculation doesn't show which way it moves a threshold.", "threshold_shift_of_all_cells_V": {"mean": -0.257, "standard_error": 0.077, "cells": 128, "mean_from_the_stack_with_no_layer": 0.007}, "r2SCAN": {"vacuum_step_hafnia_less_silica_eV": 0.366, "slab_gap_eV": 2.99, "highest_filled_state_shares": {"O": 0.95, "Si": 0.0, "Hf": 0.03, "Mg": 0.02, "Ga": 0.0}, "lowest_empty_state_shares": {"O": 0.58, "Si": 0.41, "Hf": 0.01, "Mg": 0.0, "Ga": 0.0}, "threshold_shift_V": -1.955, "largest_force_left_eV_per_angstrom": 0.119, "dopants": {"Ga": {"effective_coordination_number": 3.98, "oxygen_bond_angstrom": 1.863, "share_of_its_oxygens_on_Si": 0.29, "share_of_its_oxygens_on_Hf": 0.57}, "Mg": {"effective_coordination_number": 4.36, "oxygen_bond_angstrom": 2.006, "share_of_its_oxygens_on_Si": 0.39, "share_of_its_oxygens_on_Hf": 0.74}}, "Si_O_Si_bridges": 40, "oxygens_on_one_Si": 16, "O_O_bonds": 0}, "structure_from_the_learned_potentials": {"cell_angstrom": [10.5, 10.5, 28.0], "elements": "O Si O O Si O O O O O O O Si Si O O Si Si O O Si O O O O O O Si Si O Si Si O Si Si Si O Si O O O Si Si O O O O O Si Si O O Si Si O O O O O O Si O O O O Si O O O O Si O O O O Hf O O Hf O O O O O O O Hf O O O O O O Hf O O O O Hf O O O Hf Hf O O Hf Hf O O O O O O O O Hf O Hf O Hf Hf O Hf O Hf O Hf O Hf Hf O Hf O O Hf O Hf Hf O O Hf O Hf Mg Ga Ga O O O Mg O Mg Mg O O O Mg O Mg O", "tags": "11101010001001110000010010011111101100010101111100010010000101001011001012222211221111222121212211221211112221111112122212222121211121212221121111111111111111111", "positions_angstrom": [[2.067, 5.19, 10.377], [1.445, 5.1, 12.031], [0.009, 1.228, 10.298], [10.174, 3.996, 5.324], [6.652, 10.03, 14.657], [6.128, 1.006, 5.802], [5.615, 9.264, 13.639], [4.032, 7.667, 8.425], [0.287, 7.834, 7.64], [8.171, 8.088, 7.989], [6.33, 9.647, 16.207], [9.475, 1.37, 5.715], [5.433, 10.312, 6.696], [2.831, 4.028, 9.521], [8.093, 9.43, 14.168], [6.739, 1.172, 14.522], [9.619, 8.668, 8.39], [2.504, 10.096, 6.958], [2.319, 4.42, 5.702], [2.261, 8.677, 6.156], [0.765, 8.012, 6.095], [6.825, 6.893, 10.031], [1.303, 0.606, 6.585], [10.314, 9.224, 5.484], [10.455, 8.926, 13.13], [5.412, 8.695, 6.378], [7.575, 3.194, 5.626], [0.619, 2.719, 10.327], [5.288, 7.672, 13.711], [4.003, 3.575, 10.554], [6.785, 6.114, 11.47], [9.26, 0.199, 10.434], [10.077, 3.917, 9.89], [4.936, 7.294, 7.121], [5.447, 3.22, 11.192], [2.692, 0.523, 14.689], [6.409, 2.52, 7.928], [6.594, 1.3, 8.989], [6.242, 6.45, 7.568], [1.834, 2.765, 9.233], [8.523, 5.543, 8.548], [9.388, 10.135, 13.474], [10.264, 0.127, 6.369], [8.033, 0.81, 9.562], [2.248, 2.088, 14.3], [2.701, 10.21, 13.303], [6.424, 4.522, 11.195], [5.644, 6.815, 12.377], [9.132, 2.937, 6.032], [0.816, 5.0, 5.956], [6.099, 10.469, 8.179], [9.668, 9.12, 9.974], [6.217, 2.586, 6.303], [9.75, 4.507, 8.422], [1.182, 6.834, 12.015], [9.269, 3.171, 7.636], [0.504, 5.069, 7.554], [4.152, 6.164, 6.244], [0.719, 6.55, 5.392], [3.002, 8.529, 10.916], [3.755, 4.588, 6.475], [1.31, 3.184, 11.71], [2.544, 9.824, 8.55], [3.454, 4.271, 8.039], [2.633, 4.885, 13.161], [7.463, 6.754, 8.561], [5.008, 2.809, 12.718], [5.928, 1.912, 10.349], [3.888, 0.28, 6.555], [4.923, 3.544, 5.976], [3.185, 8.62, 9.399], [9.679, 10.195, 7.832], [8.893, 1.885, 16.785], [2.854, 2.292, 20.656], [0.129, 2.284, 20.851], [4.258, 7.533, 21.146], [2.887, 0.535, 22.607], [8.138, 0.535, 22.608], [9.837, 6.757, 13.167], [4.109, 0.878, 15.419], [0.122, 5.78, 20.855], [8.132, 4.034, 22.622], [1.907, 4.87, 16.367], [6.874, 7.699, 18.235], [3.539, 2.234, 17.571], [6.765, 0.291, 18.518], [9.505, 4.03, 21.146], [2.882, 4.032, 22.617], [0.448, 0.529, 22.666], [3.997, 6.225, 16.706], [2.846, 5.778, 20.659], [1.607, 10.384, 15.714], [8.096, 5.778, 20.661], [8.165, 5.913, 18.54], [8.105, 2.294, 20.661], [0.129, 9.278, 20.847], [6.184, 2.513, 17.515], [4.005, 7.512, 19.01], [1.596, 2.283, 22.239], [8.135, 7.531, 22.612], [1.553, 7.545, 17.829], [5.694, 7.538, 22.676], [2.046, 8.358, 13.017], [0.079, 0.583, 16.848], [1.219, 7.324, 14.736], [8.913, 3.952, 18.912], [4.258, 4.034, 21.146], [6.847, 2.286, 22.243], [5.375, 9.283, 20.854], [6.78, 5.325, 17.162], [9.294, 0.533, 18.967], [9.697, 5.8, 17.247], [9.255, 7.586, 19.085], [4.357, 4.492, 18.836], [9.831, 0.812, 14.481], [0.444, 7.532, 22.671], [5.262, 7.715, 17.012], [5.698, 0.534, 22.669], [9.51, 7.529, 21.143], [5.691, 4.034, 22.675], [8.161, 9.284, 18.513], [4.264, 0.536, 21.142], [2.883, 7.531, 22.614], [6.842, 5.783, 22.246], [5.38, 2.287, 20.853], [7.908, 2.065, 18.495], [5.372, 5.786, 20.86], [2.669, 9.206, 18.57], [2.853, 9.282, 20.658], [2.775, 5.73, 18.406], [0.03, 7.426, 16.408], [5.997, 7.066, 15.052], [1.595, 9.279, 22.238], [9.571, 9.176, 16.91], [8.105, 9.282, 20.659], [2.66, 3.053, 16.034], [0.441, 4.03, 22.672], [9.515, 0.53, 21.141], [6.845, 9.283, 22.24], [0.924, 2.431, 16.965], [1.356, 0.223, 18.412], [1.591, 5.778, 22.243], [4.057, 0.267, 19.077], [4.978, 0.707, 17.364], [7.438, 5.638, 15.262], [5.835, 2.86, 14.405], [5.325, 4.158, 17.302], [1.55, 4.23, 18.912], [9.088, 6.736, 14.987], [3.989, 9.258, 17.053], [8.474, 2.183, 14.901], [10.485, 4.95, 12.819], [2.974, 2.999, 12.732], [2.828, 5.997, 14.959], [8.177, 6.392, 12.188], [7.393, 3.798, 14.573], [4.616, 3.767, 15.529], [2.019, 2.212, 18.867], [3.676, 7.509, 13.874], [0.145, 4.136, 17.608], [8.88, 0.168, 12.0]]}, "structure_after_r2SCAN": {"cell_angstrom": [10.5, 10.5, 28.0], "elements": "O Si O O Si O O O O O O O Si Si O O Si Si O O Si O O O O O O Si Si O Si Si O Si Si Si O Si O O O Si Si O O O O O Si Si O O Si Si O O O O O O Si O O O O Si O O O O Si O O O O Hf O O Hf O O O O O O O Hf O O O O O O Hf O O O O Hf O O O Hf Hf O O Hf Hf O O O O O O O O Hf O Hf O Hf Hf O Hf O Hf O Hf O Hf Hf O Hf O O Hf O Hf Hf O O Hf O Hf Mg Ga Ga O O O Mg O Mg Mg O O O Mg O Mg O", "tags": "11101010001001110000010010011111101100010101111100010010000101001011001012222211221111222121212211221211112221111112122212222121211121212221121111111111111111111", "positions_angstrom": [[2.038, 5.093, 10.31], [1.425, 4.974, 11.952], [0.016, 1.157, 10.201], [10.174, 3.996, 5.324], [6.672, 9.717, 14.424], [6.128, 1.006, 5.802], [5.635, 8.968, 13.401], [4.032, 7.667, 8.425], [0.287, 7.834, 7.64], [8.171, 8.088, 7.989], [6.393, 9.315, 15.968], [9.475, 1.37, 5.715], [5.433, 10.312, 6.696], [2.797, 3.942, 9.47], [8.112, 9.12, 13.924], [6.811, 0.849, 14.261], [9.619, 8.668, 8.39], [2.504, 10.096, 6.958], [2.319, 4.42, 5.702], [2.261, 8.677, 6.156], [0.765, 8.012, 6.095], [6.831, 6.872, 10.022], [1.303, 0.606, 6.585], [10.314, 9.224, 5.484], [10.43, 8.727, 12.917], [5.412, 8.695, 6.378], [7.575, 3.194, 5.626], [0.601, 2.648, 10.239], [5.217, 7.408, 13.552], [3.942, 3.422, 10.496], [6.728, 5.96, 11.374], [9.249, 0.172, 10.374], [10.068, 3.875, 9.87], [4.936, 7.294, 7.121], [5.409, 3.12, 11.111], [2.809, 0.249, 14.385], [6.409, 2.52, 7.928], [6.594, 1.3, 8.989], [6.242, 6.45, 7.568], [1.787, 2.71, 9.112], [8.523, 5.543, 8.548], [9.38, 9.911, 13.305], [10.264, 0.127, 6.369], [8.048, 0.84, 9.516], [2.353, 1.826, 14.078], [2.787, 10.02, 12.951], [6.402, 4.39, 10.979], [5.48, 6.54, 12.206], [9.132, 2.937, 6.032], [0.816, 5.0, 5.956], [6.099, 10.469, 8.179], [9.656, 9.091, 9.96], [6.217, 2.586, 6.303], [9.75, 4.507, 8.422], [1.149, 6.68, 11.924], [9.269, 3.171, 7.636], [0.504, 5.069, 7.554], [4.152, 6.164, 6.244], [0.719, 6.55, 5.392], [2.888, 8.372, 10.862], [3.755, 4.588, 6.475], [1.31, 3.061, 11.614], [2.544, 9.824, 8.55], [3.454, 4.271, 8.039], [2.627, 4.72, 13.045], [7.463, 6.754, 8.561], [5.005, 2.679, 12.611], [5.861, 1.78, 10.325], [3.888, 0.28, 6.555], [4.923, 3.544, 5.976], [3.133, 8.578, 9.379], [9.679, 10.195, 7.832], [8.966, 1.546, 16.535], [2.936, 1.867, 20.341], [0.21, 1.858, 20.536], [4.34, 7.108, 20.831], [2.968, 0.11, 22.292], [8.22, 0.11, 22.292], [9.793, 6.587, 13.09], [4.256, 0.496, 15.083], [0.204, 5.355, 20.54], [8.214, 3.609, 22.307], [1.893, 4.562, 16.148], [6.949, 7.303, 17.951], [3.583, 1.815, 17.258], [6.82, -0.097, 18.255], [9.587, 3.605, 20.831], [2.964, 3.607, 22.302], [0.53, 0.104, 22.351], [4.018, 5.828, 16.459], [2.928, 5.353, 20.344], [1.691, 10.037, 15.328], [8.178, 5.353, 20.346], [8.201, 5.502, 18.252], [8.187, 1.869, 20.346], [0.211, 8.853, 20.532], [6.248, 2.116, 17.209], [4.108, 7.114, 18.702], [1.678, 1.858, 21.923], [8.217, 7.106, 22.296], [1.607, 7.131, 17.632], [5.776, 7.113, 22.361], [1.988, 8.198, 12.95], [0.133, 0.211, 16.512], [1.121, 7.054, 14.599], [8.96, 3.537, 18.638], [4.34, 3.609, 20.831], [6.929, 1.861, 21.928], [5.457, 8.858, 20.539], [6.793, 4.944, 16.904], [9.361, 0.134, 18.659], [9.712, 5.324, 16.963], [9.351, 7.173, 18.718], [4.382, 4.068, 18.56], [9.885, 0.535, 14.327], [0.526, 7.106, 22.356], [5.268, 7.314, 16.815], [5.78, 0.109, 22.354], [9.592, 7.104, 20.828], [5.773, 3.609, 22.36], [8.206, 8.901, 18.212], [4.346, 0.111, 20.827], [2.965, 7.106, 22.298], [6.924, 5.358, 21.931], [5.461, 1.862, 20.538], [7.96, 1.659, 18.223], [5.454, 5.361, 20.545], [2.728, 8.813, 18.28], [2.935, 8.856, 20.343], [2.788, 5.319, 18.145], [0.006, 7.034, 16.304], [5.97, 6.743, 14.826], [1.677, 8.854, 21.923], [9.614, 8.836, 16.622], [8.187, 8.856, 20.344], [2.679, 2.77, 15.819], [0.523, 3.605, 22.357], [9.597, 0.105, 20.826], [6.927, 8.858, 21.925], [0.978, 2.043, 16.671], [1.433, -0.19, 18.057], [1.673, 5.353, 21.927], [4.126, -0.151, 18.773], [5.044, 0.316, 17.079], [7.407, 5.315, 15.002], [5.866, 2.496, 14.255], [5.371, 3.756, 17.055], [1.598, 3.78, 18.622], [9.016, 6.484, 14.872], [4.012, 8.862, 16.736], [8.52, 1.916, 14.687], [10.457, 4.791, 12.716], [2.997, 2.855, 12.569], [2.783, 5.761, 14.8], [8.083, 6.172, 12.17], [7.408, 3.478, 14.342], [4.644, 3.419, 15.319], [2.088, 1.782, 18.57], [3.615, 7.33, 13.799], [0.142, 3.687, 17.361], [8.855, 0.122, 11.924]]}, "run_times": ["melt and quench of 2 cells with the learned potential PET-MAD, 64 runs (161 atoms): 2,047 to 5,762 s each on 4 vCPUs (AMD EPYC, Intel Xeon).", "r²SCAN relaxation, 128 runs (161 atoms): 95 to 1,109 s each on 16 vCPUs (AMD EPYC, Intel Xeon).", "HSE06 single point, 4 runs (161 atoms): 437 to 727 s each on 16 vCPUs (AMD EPYC, Intel Xeon)."]}